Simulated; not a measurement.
{"formula": "HfTi4Rh5", "space_group": "P4/mmm", "property": "Bader charges", "method": {"name": "r²SCAN, with Bader's analysis of the density", "program": "our DFT code", "known_error": "In our tests on over 100 crystals, our DFT code's and VASP's mean charges of an element differed by 0.01 e in the median, and by about 0.3 e at most, in perchlorates, where our DFT code's match a calculation with all the electrons."}, "notes": ["A Bader charge is not an oxidation state: in a salt it's usually smaller, and in an alloy it also counts how the atoms share the space.", "Our own script averages the atoms' charges, and gives any maximum of the density on a bond between two like atoms of a non-metal or metalloid to those atoms.", "Electrons between the atoms, as in an electride, count as an atom's unless the density has a maximum there.", "The values leave out spin–orbit coupling."], "values": {"mean_charges_e": {"Hf": 1.47, "Ti": 1.46, "Rh": -1.47}, "mean_basin_volumes_Å3": {"Hf": 14.1, "Ti": 9.4, "Rh": 20.1}}, "structure": {"cell": {"a": 3.057, "c": 16.275}, "sites": [["Hf", "1a", 0, 0, 0], ["Ti", "2g", 0, 0, 0.21], ["Ti", "2g", 0, 0, 0.4042], ["Rh", "1d", 0.5, 0.5, 0.5], ["Rh", "2h", 0.5, 0.5, 0.119], ["Rh", "2h", 0.5, 0.5, 0.3081]], "relaxed_in": "r²SCAN", "starting_structure": "a calculated one from the Alexandria database"}, "ground_state": {"method": "r²SCAN", "program": "our DFT code", "energy_above_hull_meV_per_atom": 44, "magnetic_order": "none"}, "run_times": {"this_property": ["Our DFT code, r²SCAN single point with Bader charges (10 atoms, 576 k-points): 29 s on 4 vCPUs (Intel Xeon)."]}}